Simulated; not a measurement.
{"formula": "C9H6O", "space_group": "P2_12_12_1", "property": "Bader charges", "method": {"name": "r²SCAN+rVV10, with Bader's analysis of an all-electron density by linearised augmented plane waves (LAPW), on the structure that was relaxed by PAW", "program": "dft", "known_error": "We give no figure for the error by LAPW, which is used since the crystal has a C–C bond under 1.3 Å. How the electrons of a short C–C bond, triple or double, are divided between its two carbons is sensitive to the method and the basis, so those carbons' own charges are less sure than an element's mean."}, "notes": ["Sites are numbered by element in the order of the structure's list, and are given only where an element's atoms differ by 0.05 e or more.", "A Bader charge is not an oxidation state: in a salt it's usually smaller, and in an alloy it also counts how the atoms share the space.", "Our own script averages the atoms' charges, and gives any maximum of the density on a bond between two like atoms of a non-metal or metalloid to those atoms.", "The remaining notes are on the crystal's structure and ground state.", "In a crystal of molecules, the gap in r²SCAN+rVV10 was typically 35 to 45% narrower than by G₀W₀ in our tests."], "structure": {"cell": {"a": 6.815, "b": 8.775, "c": 10.674}, "sites": [["C", "4a", 0.1017, 0.2212, 0.2988], ["C", "4a", 0.109, 0.0963, 0.5047], ["C", "4a", 0.1124, 0.2313, 0.4352], ["C", "4a", 0.1175, 0.1008, 0.6339], ["C", "4a", 0.1245, 0.3718, 0.4965], ["C", "4a", 0.128, 0.2417, 0.696], ["C", "4a", 0.1324, 0.3774, 0.6257], ["C", "4a", 0.133, 0.2478, 0.8288], ["C", "4a", 0.135, 0.2548, 0.9418], ["H", "4a", 0.0798, 0.1041, 0.2619], ["H", "4a", 0.0992, -0.0121, 0.4562], ["H", "4a", 0.1136, -0.0036, 0.6876], ["H", "4a", 0.1287, 0.4758, 0.4417], ["H", "4a", 0.135, 0.2667, 0.0421], ["H", "4a", 0.146, 0.4857, 0.6735], ["O", "4a", 0.1142, 0.3295, 0.2275]], "relaxed_in": "r²SCAN+rVV10", "starting_structure": "a measured one from the Crystallography Open Database"}, "values": {"mean_charges_e": {"C": 0.07, "H": 0.09, "O": -1.19}, "charges_of_unlike_sites_e": {"C1": 1.01, "C2": -0.01, "C3": -0.02, "C4": 0.01, "C5": 0.0, "C6": 0.07, "C7": 0.0, "C8": -0.37, "C9": -0.02, "H1": 0.04, "H2": 0.07, "H3": 0.04, "H4": 0.07, "H5": 0.24, "H6": 0.08}, "mean_basin_volumes_Å3": {"C": 11.5, "H": 6.2, "O": 18.3}}, "ground_state": {"method": "r²SCAN+rVV10", "program": "dft", "energy_above_hull_meV_per_atom": 339, "magnetic_order": "none"}, "notes_on_the_results": {"notes": ["The remaining notes are on the crystal's structure and ground state.", "Its volume ends 6% smaller than in the measured structure from which it began. The calculation leaves out thermal and zero-point expansion."]}, "run_times": {"this_property": ["r²SCAN+rVV10 all-electron LAPW single point with Bader charges (64 atoms, 72 k-points): 6.7 min on 16 vCPUs (Intel Xeon)."]}}